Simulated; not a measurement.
{"formula": "KPbGaTe3", "space_group": "Cmcm", "property": "Bader charges", "method": {"name": "r²SCAN+rVV10, with Bader's analysis of the density", "program": "our DFT code", "known_error": "In our tests on over 100 crystals, our DFT code's and VASP's mean charges of an element differed by 0.01 e in the median, and by about 0.3 e at most, in perchlorates, where our DFT code's match a calculation with all the electrons."}, "notes": ["A Bader charge is not an oxidation state: in a salt it's usually smaller, and in an alloy it also counts how the atoms share the space.", "Our own script averages the atoms' charges, and gives any maximum of the density on a bond between two like atoms of a non-metal or metalloid to those atoms.", "The values leave out spin–orbit coupling.", "The remaining notes are on the crystal's structure and ground state.", "The ground state's two gaps alone don't show whether spin–orbit coupling has inverted the bands.", "Without spin–orbit coupling, the gap in r²SCAN+rVV10 of a compound of Pb, Bi or Po can be far wider than the real one, as it is in PbTe and Bi₂Te₃.", "With spin–orbit coupling a gap in r²SCAN+rVV10 is usually too narrow, unless the bands are inverted, so it needn't be nearer the real one than the gap without."], "values": {"mean_charges_e": {"K": 0.81, "Pb": 0.78, "Ga": 0.64, "Te": -0.74}, "mean_basin_volumes_Å3": {"K": 23.0, "Pb": 26.4, "Ga": 18.1, "Te": 46.7}}, "structure": {"cell": {"a": 4.432, "b": 15.357, "c": 12.192}, "sites": [["K", "4c", 0, 0.2579, 0.25], ["Pb", "4a", 0, 0, 0], ["Ga", "4c", 0, 0.5497, 0.25], ["Te", "4c", 0, 0.9399, 0.25], ["Te", "8f", 0, 0.3583, 0.5716]], "relaxed_in": "r²SCAN+rVV10", "starting_structure": "a calculated one from the Open Quantum Materials Database"}, "ground_state": {"method": "r²SCAN+rVV10", "program": "our DFT code", "energy_above_hull_meV_per_atom": 39, "magnetic_order": "none"}, "run_times": {"this_property": ["Our DFT code, r²SCAN+rVV10 single point with Bader charges (12 atoms, 96 k-points): 65 s on 4 vCPUs (Intel Xeon)."]}}